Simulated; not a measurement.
{"formula": "Si2CN4", "space_group": "Aea2", "property": "a dopant's or impurity's charge states, levels and formation energy", "of": {"defect": "Ta on Si's site"}, "series": ["Guests on Si's site in Si2CN4 (Aea2)", "Ta on Si's site in different crystals"], "results": {"r²SCAN": {"method": {"name": "r²SCAN supercell at one k-point, searched from several starting structures in PBEsol, with more supplied afterwards, corrected for its size, and set against HSE06's band edges, with the energies of the states that are stable or nearly so from a larger supercell of 168 atoms", "program": "VASP 6.6.1 for the supercells and the alignment of the band edges, and our DFT code for the host's permittivities, gap in HSE06 and competing phases, with our own scripts for the search, the relaxations and the size correction", "known_error": "As it's run here, against 33 measured levels of 4d and 5d metals on a site (21 in Si or Ge), this method was 0.18 eV off on average, or 14% of the gap (35% at worst), and mostly too high, where guessing mid-gap is 26% off. Any that it didn't find in the gap (5) count as at its edge. That passed our mark. As it's run here, 16 levels of single donors were 0.12 eV from measured ones on average, or 39% of their mean depth. It gave no value for 4 more, which may be the harder ones. The tests of the method as it's run here weren't blind: the calculation, and our rules for which values count, were refined after results on those cases had been seen, though nothing was fitted to them. With earlier builds and no larger supercell, a blind test missed our pass mark on 20 donors, whose depths were 0.15 eV from measured ones on average (75% of the mean depth). Formation energies were checked only for 8 interstitial 3d metals in Si, and were 0.43 eV (16%) from measured ones on average, and mostly too low.", "formation_energies": "They are VASP's, all lowered by 0.09 eV, which is our DFT code's difference from it on single points at a charge of +1, each with its own elements. That is because VASP's PAW files here are lighter."}, "values": {"host_band_gap_in_HSE06_eV": 5.77, "stable_charges": null, "transition_levels": [{"charges": "+1/0", "above_valence_band_eV": 3.27, "below_conduction_band_eV": 2.51}, {"charges": "0/-1", "above_valence_band_eV": 4.21, "below_conduction_band_eV": 1.56}, {"charges": "-1/-2", "above_valence_band_eV": 4.7, "below_conduction_band_eV": 1.08}, {"charges": "-2/-3", "above_valence_band_eV": null, "below_conduction_band_eV": null}], "formation_energy_with_fermi_level_at_valence_band_top_eV": {"+1": -0.53, "0": 2.74, "-1": 6.94, "-2": 11.64, "-3": null, "-4": 23.53}, "formation_energy_with_fermi_level_in_mid_gap_eV": 2.36, "growth_for_these_energies": {"chemical_potentials_from_elements_at_0_K_eV": {"Ta": -3.38, "Si": -2.98}, "in_equilibrium_with": ["the phases into which the crystal would decompose, in its place", "solid Ta₃N₅ from the Materials Project", "solid Si₃N₄ from the Materials Project"]}, "unpaired_electrons": {"+1": 0, "0": 1, "-1": 0, "-2": 1, "-3": 0}, "capture_of_a_carrier": {"charge_before": 0, "captures": "hole", "zero_phonon_line_eV": 3.27, "relaxation_energy_eV": 0.9, "mean_phonon_energy_meV": 98, "huang_rhys_factor": null, "classical_barrier_to_nonradiative_capture_eV": 1.54, "emission_peak_if_radiative_eV": 2.36, "emission_width_at_300_K_eV": 0.72}}, "bader_charges": {"method": "Bader's partition of r²SCAN's density in our DFT code, on VASP's structures and spins, in units of e. They are usually much smaller than formal charges.", "by_the_cell's_charge": {"+1": {"guest": 2.67, "atom_that_it_replaces": 3.25, "nearest_neighbours": [{"element": "N", "count": 4, "mean_charge": -1.94, "in_the_perfect_crystal": -2.26}]}, "0": {"guest": 2.31, "atom_that_it_replaces": 3.25, "nearest_neighbours": [{"element": "N", "count": 4, "mean_charge": -2.0, "in_the_perfect_crystal": -2.26}]}, "−1": {"guest": 2.59, "atom_that_it_replaces": 3.25, "nearest_neighbours": [{"element": "N", "count": 4, "mean_charge": -1.96, "in_the_perfect_crystal": -2.26}]}, "−2": {"guest": 2.27, "atom_that_it_replaces": 3.25, "nearest_neighbours": [{"element": "N", "count": 4, "mean_charge": -2.03, "in_the_perfect_crystal": -2.26}]}, "−3": {"guest": 1.96, "atom_that_it_replaces": 3.25, "nearest_neighbours": [{"element": "N", "count": 4, "mean_charge": -2.03, "in_the_perfect_crystal": -2.26}]}}}, "second_code": {"method": "Our DFT code repeated the stable states in r²SCAN as single points on VASP's structures and spins, with its own PAW files and its own energies of the elements. It then searched each for a lower electronic state, with the spin free and the atoms held. The structures, the band edges, any change in a larger supercell and any hydrogen-like estimate are taken from the first calculation, so those aren't checked.", "levels_above_valence_band": {"(+1/0)": {"VASP_eV": 3.27, "dft_eV": 3.29, "difference_as_percent_of_the_gap": 0.5}, "(0/−1)": {"VASP_eV": 4.21, "dft_eV": 4.25, "difference_as_percent_of_the_gap": 0.7}, "(−1/−2)": {"VASP_eV": 4.7, "dft_eV": 4.71, "difference_as_percent_of_the_gap": 0.2}}, "formation_energy_from_the_elements_in_mid_gap": {"VASP_eV": 2.04, "dft_eV": 1.96, "difference_as_percent": -4.2}, "search_by_charge": {"+1": "It found no state more than 0.05 eV lower.", "0": "It found no state more than 0.05 eV lower.", "−1": "It found no state more than 0.05 eV lower.", "−2": "It found no state more than 0.05 eV lower.", "−3": "It found no state more than 0.05 eV lower."}}, "g0w0": {"method": "Our DFT code ran G₀W₀ from r²SCAN, without spin–orbit coupling, on the host's own cell, with a k-mesh of 3×3×3, and on the defect's closed shells, with the supercell's 84 sites and one k-point. A closed shell's quasiparticle gives the level with the atoms held, and our own code corrects that for the cell's size, taking its charge as a point. VASP's energy of the relaxation that follows is added where an electron leaves, and subtracted where one arrives. A level that takes several electrons at once is the mean of its steps. These levels weren't converged in the cell's size or checked against measurements, and a d or f level can depend strongly on the functional from which G₀W₀ starts.", "host's_gap_eV": 7.07, "levels": {"(+1/0)": {"r²SCAN's_level_as_percent_of_HSE06's_gap": 57, "G₀W₀'s_level_above_its_valence_band_eV": 3.77, "as_percent_of_its_gap": 53, "steps": [{"from_charge": 1, "to_charge": 0, "G₀W₀'s_level_with_the_atoms_held_eV": 4.56, "r²SCAN's_relaxation_energy_eV": 0.77, "change_in_a_larger_supercell_eV": -0.02}]}, "(0/−1)": {"r²SCAN's_level_as_percent_of_HSE06's_gap": 73, "G₀W₀'s_level_above_its_valence_band_eV": 4.67, "as_percent_of_its_gap": 66, "steps": [{"from_charge": -1, "to_charge": 0, "G₀W₀'s_level_with_the_atoms_held_eV": 1.95, "r²SCAN's_relaxation_energy_eV": 2.53, "change_in_a_larger_supercell_eV": 0.19}]}, "(−1/−2)": {"r²SCAN's_level_as_percent_of_HSE06's_gap": 81, "G₀W₀'s_level_above_its_valence_band_eV": 5.43, "as_percent_of_its_gap": 77, "steps": [{"from_charge": -1, "to_charge": -2, "G₀W₀'s_level_with_the_atoms_held_eV": 5.9, "r²SCAN's_relaxation_energy_eV": 0.4, "change_in_a_larger_supercell_eV": -0.07}]}}}}, "HSE06": {"method": {"name": "HSE06 supercell at one k-point, with the atoms relaxed from where r²SCAN left them after a search in PBEsol, and also from where the other hybrid did, and from the structures that were supplied afterwards, and corrected for its size, with r²SCAN's changes of energy in a larger supercell of 168 atoms", "program": "Our DFT code, after the semilocal runs in VASP 6.6.1, with our own scripts for the search, the relaxations and the size correction", "known_error": "As it's run here, against 33 measured levels of 4d and 5d metals on a site (21 in Si or Ge), this method was 0.12 eV off on average, or 10% of the gap (32% at worst), and mostly too high, where guessing mid-gap is 26% off. Any that it didn't find in the gap (6) count as at its edge. That passed our mark. As it's run here, 19 levels of single donors were 0.10 eV from measured ones on average, or 32% of their mean depth. It gave no value for 1 more, which may be the harder ones. The tests of the method as it's run here weren't blind: the calculation, and our rules for which values count, were refined after results on those cases had been seen, though nothing was fitted to them. With an earlier build of VASP, no larger supercell and the atoms held, a blind test missed our pass mark on 20 donors, whose depths were 0.13 eV from measured ones on average (59% of the mean depth)."}, "values": {"host_band_gap_eV": 5.78, "stable_charges": null, "transition_levels": [{"charges": "+1/0", "above_valence_band_eV": 3.22, "below_conduction_band_eV": 2.56}, {"charges": "0/-1", "above_valence_band_eV": 4.24, "below_conduction_band_eV": 1.54}, {"charges": "-1/-2", "above_valence_band_eV": 4.61, "below_conduction_band_eV": 1.17}, {"charges": "-2/-3", "above_valence_band_eV": null, "below_conduction_band_eV": null}], "capture_of_a_carrier": {"charge_before": 0, "captures": "hole", "zero_phonon_line_eV": 3.22, "relaxation_energy_eV": 0.91, "mean_phonon_energy_meV": 102, "huang_rhys_factor": null, "classical_barrier_to_nonradiative_capture_eV": 1.46, "emission_peak_if_radiative_eV": 2.31, "emission_width_at_300_K_eV": 0.73}}}, "DD-RSH-CAM": {"method": {"name": "DD-RSH-CAM supercell at one k-point, with the atoms relaxed from where r²SCAN left them after a search in PBEsol, and from the structures that were supplied afterwards, and corrected for its size, with r²SCAN's changes of energy in a larger supercell of 168 atoms", "program": "Our DFT code, after the semilocal runs in VASP 6.6.1, with our own scripts for the search, the relaxations and the size correction", "known_error": "As it's run here, against 31 measured levels of 4d and 5d metals on a site (21 in Si or Ge), this method was 0.17 eV off on average, or 13% of the gap (32% at worst), and mostly too high, where guessing mid-gap is 25% off. Any that it didn't find in the gap (6) count as at its edge. That passed our mark. It gave no value for 2 more. As it's run here, 20 levels of single donors were 0.15 eV from measured ones on average, or 50% of their mean depth, and mostly too deep. The tests of the method as it's run here weren't blind: the calculation, and our rules for which values count, were refined after results on those cases had been seen, though nothing was fitted to them. With an earlier build of VASP, no larger supercell and the atoms held, a blind test missed our pass mark on 17 donors, whose depths were 0.19 eV from measured ones on average (79% of the mean depth)."}, "values": {"host_band_gap_eV": 7.46, "stable_charges": null, "transition_levels": [{"charges": "+1/0", "above_valence_band_eV": 4.04, "below_conduction_band_eV": 3.42}, {"charges": "0/-2", "above_valence_band_eV": 5.51, "below_conduction_band_eV": 1.95}, {"charges": "-2/-3", "above_valence_band_eV": null, "below_conduction_band_eV": null}, {"charges": "-3/-4", "above_valence_band_eV": null, "below_conduction_band_eV": null}], "capture_of_a_carrier": {"charge_before": 0, "captures": "hole", "zero_phonon_line_eV": 4.04, "relaxation_energy_eV": 0.98, "mean_phonon_energy_meV": 111, "huang_rhys_factor": null, "classical_barrier_to_nonradiative_capture_eV": 2.38, "emission_peak_if_radiative_eV": 3.06, "emission_width_at_300_K_eV": 0.79}}}}, "agreement": "This defect has no settled list of stable charges in r²SCAN, HSE06 or DD-RSH-CAM, so the functionals aren't compared on those, or on whether it has donor or acceptor levels. Of the levels that can be compared, (+1/0) differs most: r²SCAN, HSE06 and DD-RSH-CAM put it 57%, 56% and 54% of the way up their gaps, and differ by 3% of the gap. Levels that aren't settled in r²SCAN, HSE06 and DD-RSH-CAM are left out of this comparison, and may differ more. These results aren't independent: they share the structures that were supplied, the hybrids otherwise start from r²SCAN's structures and spins, or from each other's, and try no other charge, and r²SCAN takes HSE06's band edges. At a charge of −3 the two hybrids ended in different structures. Each tried the other's only where its notes say so. At a charge of −3 their spins differ, with a net moment of 0 μB in r²SCAN, 0 μB in HSE06 and 2 μB in DD-RSH-CAM.", "formation_energy_from_the_elements_in_mid_gap": {"about": "The guest comes from its element at 0 K, and any atom that it replaces returns to its own, so no compound limits their chemical potentials. The Fermi level is in the middle of HSE06's gap, and each method has its own lowest charge there. The elements have r²SCAN's structures and magnetic orders in each method, but for weak moments and moves worth under 0.05 eV, and any change that r²SCAN found in a larger supercell is added in each, unless the notes on HSE06 say otherwise. Unless it's noted otherwise, the r²SCAN and rev-vdW-DF2 values are VASP's, shifted by our DFT code's difference from it on single points in r²SCAN. The HSE06 value comes from the same code and supercells as its levels, with no dispersion forces. The rev-vdW-DF2 value comes from single points in VASP on r²SCAN's structures and spins, at each charge within 0.5 eV of the lowest in r²SCAN. HSE06's and rev-vdW-DF2's formation energies haven't been checked against measurements.", "r²SCAN": {"program": "VASP, shifted towards our DFT code", "charge": 1, "energy_eV": 1.96}, "HSE06": {"no_value": "It isn't settled in this method."}, "rev-vdW-DF2": {"program": "VASP, shifted towards our DFT code", "charge": 1, "energy_eV": 2.14}, "agreement": {"on_the_sign": "they agree", "spread_eV": 0.18, "spread_as_percent_of_the_mean_size": 9}}, "explaining_quantities": {"about": "These are for the first supercell, and the charges that came out stable, except those whose energy is only an estimate. Each functional relaxes from the last one's structure, and stops once it's predicted to gain under 8 meV more (16 in r²SCAN, after its first step), so distances may be a few hundredths of an Å off its own minimum, or still the last one's. One k-point can split bonds that should be equal, by as much as 6% for a soft centre in a narrow gap, and so a splitting of that size doesn't show a real distortion. A guest's move off its site may be false too. Orbitals are Kohn–Sham ones at the supercell's one k-point, which misses the band edges, and count from that functional's own valence-band top with no correction for the cell's charge, so they aren't transition levels. The nearest atoms needn't all be bonded.", "host_band_edges_on_r²SCAN's_structure_with_the_mean_potentials_aligned": {"r²SCAN": {"valence_band_top_eV": 0.0, "conduction_band_bottom_eV": 4.94}, "HSE06": {"valence_band_top_eV": -0.61, "conduction_band_bottom_eV": 5.17}}, "host_static_permittivity_in_r²SCAN_principal_values": [5.0, 5.1, 8.9], "r²SCAN": {"moments_and_shares": "within VASP's atomic spheres", "nearest_atoms_of_the_replaced_atom_Å": {"N": [1.69, 1.72, 1.73, 1.73]}, "by_charge": {"+1": {"is_settled": false, "nearest_atoms_Å": {"N": [1.91, 1.91, 1.93, 1.94]}, "guest_off_its_site_Å": 0.15, "largest_move_of_a_host_atom_Å": 0.44, "the_cell's_moment_μB": 0, "highest_filled_orbital": {"eV": -0.11, "percent_on_the_guest": 0}, "lowest_empty_orbital": {"eV": 3.12, "percent_on_the_guest": 73}}, "0": {"is_settled": false, "nearest_atoms_Å": {"N": [1.98, 1.98, 1.99, 2.0]}, "guest_off_its_site_Å": 0.27, "largest_move_of_a_host_atom_Å": 0.8, "the_cell's_moment_μB": 1, "moment_on_the_guest_μB": 0.64, "highest_filled_orbital": {"eV": 2.65, "percent_on_the_guest": 76}, "lowest_empty_orbital": {"eV": 4.0, "percent_on_the_guest": 76}}, "-1": {"is_settled": false, "nearest_atoms_Å": {"N": [1.82, 1.97, 1.97, 1.97]}, "guest_off_its_site_Å": 0.28, "largest_move_of_a_host_atom_Å": 1.15, "the_cell's_moment_μB": 0, "highest_filled_orbital": {"eV": 1.19, "percent_on_the_guest": 3}, "lowest_empty_orbital": {"eV": 3.38, "percent_on_the_guest": 65}}, "-2": {"is_settled": false, "nearest_atoms_Å": {"N": [1.89, 2.03, 2.04, 2.07]}, "guest_off_its_site_Å": 0.57, "largest_move_of_a_host_atom_Å": 1.41, "the_cell's_moment_μB": 1, "moment_on_the_guest_μB": 0.71, "highest_filled_orbital": {"eV": 3.04, "percent_on_the_guest": 82}, "lowest_empty_orbital": {"eV": 4.12, "percent_on_the_guest": 24}}, "-3": {"is_settled": false, "nearest_atoms_Å": {"N": [1.98, 1.99, 2.0, 2.02]}, "guest_off_its_site_Å": 0.23, "largest_move_of_a_host_atom_Å": 1.23, "the_cell's_moment_μB": 0, "highest_filled_orbital": {"eV": 2.85, "percent_on_the_guest": 59}, "lowest_empty_orbital": {"eV": 4.39, "percent_on_the_guest": 46}}}}, "HSE06": {"moments_and_shares": "Hirshfeld's and Voronoi's, in our DFT code", "nearest_atoms_of_the_replaced_atom_Å": {"N": [1.69, 1.72, 1.73, 1.73]}, "by_charge": {"+1": {"is_settled": false, "nearest_atoms_Å": {"N": [1.9, 1.9, 1.91, 1.91]}, "guest_off_its_site_Å": 0.15, "largest_move_of_a_host_atom_Å": 0.41, "the_cell's_moment_μB": 0, "highest_filled_orbital": {"eV": -0.12, "percent_on_the_guest": 0}, "lowest_empty_orbital": {"eV": 4.12, "percent_on_the_guest": 50}}, "0": {"is_settled": false, "nearest_atoms_Å": {"N": [1.96, 1.96, 1.96, 1.98]}, "guest_off_its_site_Å": 0.26, "largest_move_of_a_host_atom_Å": 0.76, "the_cell's_moment_μB": 1, "moment_on_the_guest_μB": 0.69, "highest_filled_orbital": {"eV": 2.8, "percent_on_the_guest": 57}, "lowest_empty_orbital": {"eV": 4.99, "percent_on_the_guest": 49}}, "-1": {"is_settled": false, "nearest_atoms_Å": {"N": [1.79, 1.96, 1.96, 1.97]}, "guest_off_its_site_Å": 0.29, "largest_move_of_a_host_atom_Å": 1.14, "the_cell's_moment_μB": 0, "highest_filled_orbital": {"eV": 1.12, "percent_on_the_guest": 1}, "lowest_empty_orbital": {"eV": 4.33, "percent_on_the_guest": 40}}, "-2": {"is_settled": false, "nearest_atoms_Å": {"N": [1.85, 2.02, 2.03, 2.07]}, "guest_off_its_site_Å": 0.42, "largest_move_of_a_host_atom_Å": 1.3, "the_cell's_moment_μB": 1, "moment_on_the_guest_μB": 0.76, "highest_filled_orbital": {"eV": 3.01, "percent_on_the_guest": 62}, "lowest_empty_orbital": {"eV": 4.97, "percent_on_the_guest": 19}}, "-3": {"is_settled": false, "nearest_atoms_Å": {"N": [1.98, 1.99, 2.0, 2.03]}, "guest_off_its_site_Å": 0.22, "largest_move_of_a_host_atom_Å": 1.21, "the_cell's_moment_μB": 0, "highest_filled_orbital": {"eV": 3.06, "percent_on_the_guest": 41}, "lowest_empty_orbital": {"eV": 5.33, "percent_on_the_guest": 24}}}}, "DD-RSH-CAM": {"moments_and_shares": "Hirshfeld's and Voronoi's, in our DFT code", "nearest_atoms_of_the_replaced_atom_Å": {"N": [1.69, 1.72, 1.73, 1.73]}, "by_charge": {"+1": {"is_settled": false, "nearest_atoms_Å": {"N": [1.89, 1.9, 1.91, 1.91]}, "guest_off_its_site_Å": 0.12, "largest_move_of_a_host_atom_Å": 0.37, "the_cell's_moment_μB": 0, "highest_filled_orbital": {"eV": -0.13, "percent_on_the_guest": 0}, "lowest_empty_orbital": {"eV": 5.74, "percent_on_the_guest": 49}}, "0": {"is_settled": false, "nearest_atoms_Å": {"N": [1.96, 1.96, 1.97, 1.99]}, "guest_off_its_site_Å": 0.23, "largest_move_of_a_host_atom_Å": 0.74, "the_cell's_moment_μB": 1, "moment_on_the_guest_μB": 0.74, "highest_filled_orbital": {"eV": 2.75, "percent_on_the_guest": 59}, "lowest_empty_orbital": {"eV": 6.61, "percent_on_the_guest": 49}}, "-2": {"is_settled": false, "nearest_atoms_Å": {"N": [1.84, 2.02, 2.03, 2.06]}, "guest_off_its_site_Å": 0.4, "largest_move_of_a_host_atom_Å": 1.28, "the_cell's_moment_μB": 1, "moment_on_the_guest_μB": 0.78, "highest_filled_orbital": {"eV": 2.99, "percent_on_the_guest": 62}, "lowest_empty_orbital": {"eV": 6.65, "percent_on_the_guest": 19}}, "-3": {"is_settled": false, "nearest_atoms_Å": {"N": [2.02, 2.04, 2.05, 2.11]}, "guest_off_its_site_Å": 0.36, "largest_move_of_a_host_atom_Å": 1.04, "the_cell's_moment_μB": 2, "moment_on_the_guest_μB": 1.46, "highest_filled_orbital": {"eV": 3.78, "percent_on_the_guest": 58}, "lowest_empty_orbital": {"eV": 7.13, "percent_on_the_guest": 7}}, "-4": {"is_settled": false, "nearest_atoms_Å": {"N": [1.84, 2.03, 2.09, 2.13]}, "guest_off_its_site_Å": 0.57, "largest_move_of_a_host_atom_Å": 1.35, "the_cell's_moment_μB": 3, "moment_on_the_guest_μB": 0.92, "highest_filled_orbital": {"eV": 3.22, "percent_on_the_guest": 1}, "lowest_empty_orbital": {"eV": 6.55, "percent_on_the_guest": 15}}}}}, "structure": {"host": {"relaxed_in": "r²SCAN", "relaxed_by": "our DFT code", "cell": {"a": 5.467, "b": 13.926, "c": 4.85}, "sites": [["Si", "8b", 0.097, 0.2023, 0], ["C", "4a", 0, 0, 0.0491], ["N", "8b", 0.0282, 0.0856, 0.0553], ["N", "8b", 0.1257, 0.228, 0.6543]], "starting_structure": "a calculated one from the Materials Project"}, "defect_in_r²SCAN": {"supercell_vectors_Å": [[10.935, 0.0, 0.0], [5.467, -6.963, -7.274], [5.467, 6.963, -7.274]], "the_16_nearest_atoms_from_the_guest_by_charge_Å": {"+1, not settled": [["N", -0.57, -1.77, 0.45], ["N", 0.29, 0.43, -1.84], ["N", 1.72, 0.4, 0.77], ["N", -1.2, 1.28, 0.81], ["Si", -0.95, 1.45, -2.49], ["C", -0.51, -2.98, 0.37], ["N", -2.4, 1.0, -1.65], ["Si", 1.82, 0.12, 2.48], ["Si", -1.0, 1.49, 2.51], ["Si", -2.72, 1.48, -0.02], ["Si", 1.85, 0.06, -2.5], ["N", 0.26, 0.47, 3.14], ["Si", 2.9, 1.42, -0.03], ["N", 2.12, -1.55, -2.08], ["N", 3.03, 1.03, -1.7], ["N", -0.56, 3.02, -2.07]], "0, not settled": [["N", 0.45, 0.24, -1.91], ["N", -0.9, -1.75, 0.23], ["N", -1.14, 1.42, 0.81], ["N", 1.8, 0.51, 0.7], ["Si", -0.76, 1.31, -2.5], ["N", -2.26, 0.97, -1.69], ["C", -0.63, -2.93, 0.21], ["Si", 1.87, 0.13, 2.36], ["Si", -2.61, 1.53, -0.08], ["Si", -0.94, 1.56, 2.49], ["N", 0.33, 0.52, 3.08], ["Si", 2.01, 0.0, -2.57], ["Si", 3.01, 1.42, -0.1], ["N", -0.3, 2.9, -2.15], ["N", 2.11, -1.53, 2.6], ["N", 3.15, 1.02, -1.77]], "-1, not settled": [["N", -0.71, -1.58, 0.54], ["N", -1.16, 1.4, 0.75], ["N", 0.23, 0.48, -1.9], ["N", 1.76, 0.47, 0.76], ["Si", 1.84, 0.26, 2.46], ["Si", -1.0, 1.64, 2.44], ["Si", -0.95, 1.57, -2.52], ["Si", -2.66, 1.63, -0.05], ["Si", 1.81, 0.23, -2.55], ["C", -1.29, -2.73, 0.94], ["N", 0.29, 0.67, 3.1], ["N", -2.44, 1.2, -1.71], ["Si", 2.86, 1.55, -0.04], ["N", 2.2, -1.38, -2.2], ["N", 2.98, 1.21, -1.72], ["N", 2.17, -1.35, 2.85]], "-2, not settled": [["N", -0.99, -1.53, 0.47], ["N", 0.19, 0.92, -1.81], ["N", -1.13, 1.5, 0.81], ["N", 1.71, 0.78, 0.85], ["N", 1.87, -1.06, -1.88], ["Si", 1.73, 0.59, -2.46], ["Si", 1.81, 0.55, 2.52], ["C", -1.55, -2.53, 1.12], ["Si", -2.61, 1.85, 0.05], ["Si", -0.97, 1.86, 2.45], ["Si", -1.01, 1.94, -2.42], ["N", 0.26, 0.91, 3.2], ["Si", 2.8, 1.83, 0.07], ["N", -2.5, 1.54, -1.65], ["N", 2.96, 1.49, -1.62], ["C", 2.19, -2.22, -2.06]], "-3, not settled": [["N", 0.55, -0.07, -1.9], ["N", -1.21, 1.24, 0.98], ["N", 1.73, 0.55, 0.83], ["N", -0.89, -1.8, 0.19], ["Si", -0.68, 1.16, -2.16], ["N", -2.35, 0.86, -1.55], ["Si", -2.63, 1.4, 0.07], ["C", -0.64, -2.98, 0.23], ["Si", 1.81, 0.06, 2.47], ["Si", -0.94, 1.49, 2.64], ["Si", 2.16, -0.18, -2.47], ["Si", 2.96, 1.43, 0.05], ["N", 0.32, 0.4, 3.26], ["N", -0.24, 2.85, -2.11], ["N", 3.1, 1.08, -1.62], ["N", 2.14, -1.62, 2.6]]}}}, "notes": {"on all the methods": ["Charges from +1 to −4 were calculated, in a supercell of 84 atoms whose images lie 10.9 Å apart. There, at one mean-value k-point, away from Γ, VASP relaxed 121 defect structures with PBEsol, and then, with r²SCAN, the best at each charge that the defect held. A relaxation stops, often at its first step in the second functional, once it is predicted to gain under 4 meV more in the first or 8 meV in the second (16 after its first step), and that gain is counted. One that runs out of steps may have up to 50 meV left. The size correction (after Kumagai and Oba) uses a static permittivity of 5.0 to 8.9 by axis. Of the structures in PBEsol, 56 began from random distortions, at charges of +1, 0, −1, −2, −3 and −4, and one of these came to no usable end. Where PBEsol left other forms near the best there, the lowest few were relaxed in r²SCAN too. Last, nine in PBEsol began from the best structure of a nearby charge, which led to a lower state at a charge of −1 and −2. That stage, with its finds carried to nearby charges, lowered the first supercell's own state by 0.58 eV at −1, 0.68 eV at −2 and 0.62 eV at −3. After all that, one more structure was supplied, since other runs of ours suggested a lower state or a further stable charge. At −2 there was one that we had relaxed from HSE06's structure in a first pass. That one was relaxed in r²SCAN in the first supercell and, if it was sound there, in the larger one, which decides. At −2 it gave no clearly lower state that is counted in r²SCAN.", "Only the nearest neighbours are listed, so longer bonds may be left out.", "Every value leaves out spin–orbit coupling, which in r²SCAN hardly changes the host's gap. It is strong in the 5d shell of Ta, so any level or spin that involves that shell is less sure.", "The host was relaxed with its symmetry kept. On a coarser k-mesh that both codes took, VASP's gap with the supercell's PAW files differs from our DFT code's in HSE06 by +0.001 eV (+0.0%), and in DD-RSH-CAM by +0.026 eV (+0.4%).", "DD-RSH-CAM's share of exact exchange comes from the electronic permittivity in r²SCAN, and wasn't made self-consistent. Fitted to the screening in the random-phase approximation on r²SCAN's bands, its inverse range is 1.31 Å⁻¹.", "The search can still miss a lower structure. In 91 settled defects of a random sample, twelve further random starting structures at each charge that they held lowered the least energy at some Fermi level by over 0.1 eV in 11, in r²SCAN's first supercell. The median of those falls was 0.4 eV (17% of the gap), and the largest 1.9 eV. Counting unstable charges too, 27 of 424 states fell by over 0.1 eV. This record's values include no such further random structures.", "To scale any error here, 0.1 eV is 1.7% of this crystal's gap in HSE06. The tests and other runs of ours that the methods' notes cite mostly used earlier builds of the programs."], "on r²SCAN": ["Aligned by the mean electrostatic potential, HSE06's valence-band top lies 0.61 eV below r²SCAN's, and its conduction-band bottom 0.23 eV above r²SCAN's, whose gap is 4.94 eV with the supercell's settings. Unless it is said below, a deep level stays put while those edges move, so its depth changes by that edge's shift.", "With r²SCAN, VASP also relaxed the states that are stable or nearly so in a larger supercell, of 168 atoms whose images lie 13.9 Å apart, and corrected them likewise. That changed their energies by +0.02 eV at +1, 0.00 eV at 0, +0.19 eV at −1, +0.13 eV at −2 and +0.13 eV at −3. The results include those changes, while the structures and the relaxation that follows a capture are the first cell's. Any other charge takes the change of the nearest one that was repeated. Counting from the valence-band top, the first cell alone gave (+1/0) at 3.29 eV; (0/−1) at 4.02 eV; (−1/−2) at 4.76 eV; (−2/−3) at 5.68 eV. Not all of that is settled. A still larger cell might move (0/−1) by up to as much again, either way.", "At a charge of +1, it has 4 N at 1.92 Å, where Si had 4 N at 1.69 to 1.73 Å. At a charge of 0, with one unpaired electron and 86% of the atoms' spin on one Ta, it has 4 N at 1.99 Å, where Si had 4 N at 1.69 to 1.73 Å, and lies 0.3 Å off the site, and one N atom has moved 0.8 Å away from the defect's site. At a charge of −1, it has 4 N at 1.82 to 1.97 Å, where Si had 4 N at 1.69 to 1.73 Å, and lies 0.3 Å off the site, and 2 C atoms have moved 0.9 to 1.1 Å off their sites. At a charge of −2, with one unpaired electron and 84% of the atoms' spin on one Ta, it has 4 N at 1.89 to 2.07 Å, where Si had 4 N at 1.69 to 1.73 Å, and lies 0.6 Å off the site, and one C atom has moved 1.4 Å off its site. At a charge of −3, it has 4 N at 1.98 to 2.02 Å, where Si had 4 N at 1.69 to 1.73 Å, and one C atom has moved 1.2 Å away from the defect's site.", "By these energies the crystal can't form from N₂ at 1000 K and 1 bar (−1.03 eV for N), so, of the growths that its competing phases allow, the one that needs the least of that gas is taken, whether or not it is the best. These energies put the crystal 82 meV per atom above its competing phases of other formulas, so it is taken as level with them, which narrows the chemical potentials' range or fixes them.", "At a charge of 0 the defect can capture a hole from the valence-band top, which frees 3.27 eV. The atoms then move, by 4.4 amu^½ Å in mass-weighted distance, and give 0.90 eV to phonons, so the emission peaks at 2.36 eV. Of that relaxation, 0.26 eV is the correction for the cell's size, mostly for the ions' polarisation beyond it. The motion and its forces are only those within the cell. By the forces that set off that motion, the phonons' mean energy is 98 meV. That makes the band 0.70 eV wide at half its height in the cold, and 0.72 eV at 300 K. The two states' parabolas cross 1.5 eV up, which is the classical barrier to capture without light. Any error in HSE06's gap passes into these energies. Stiff modes rule the phonons' mean energy, and far softer ones the atoms' motion, so that Huang–Rhys factor can't be trusted. This isn't the light of a transition within Ta's own d or f shells, which wasn't calculated. The hole is taken from its band's edge, though by this method it first traps itself in this crystal, by 0.30 eV, which would lower the zero-phonon line by as much. In our tests of an earlier version of this method in GaN, emission peaks were 0.15 to 0.9 eV too low, or 4 to 26% of its gap.", "Where Ta has a partly filled d or f shell, its levels are less sure, since r²SCAN misplaces such a shell. The study stops at a charge of −4, though the defect may have room for more electrons. So a level may be missing, and the formation energy too high where the Fermi level is high. Runs beyond it were made, but some didn't settle or moved atoms too far out for this cell.", "A form at a charge of −5, which couldn't be counted, may leave −3 unstable, so the energy and levels at −3 aren't settled.", "These numbers aren't settled, and are only for information. The charges that came out stable are +1, 0, −1, −2 and −3. With the Fermi level at the valence-band top, the formation energy came out at 17.32 eV at a charge of −3. Counted from the valence-band top, the runs put the level (−2/−3) at 5.68 eV.", "With the Fermi level less than 0.53 eV above the valence-band top its energy is below zero, so it would form until it had pushed the Fermi level back. No growth is in equilibrium with so unstable a crystal. ", "At a charge of −4, where it isn't stable, the last carriers may be the band's own, which only so small a cell holds near the defect. The size correction reaches 3.6 eV in the first supercell, so the energy at a charge of −3 and −4 is less sure. By this method, the last electron at a charge of −2 is bound hardly more deeply, if at all, than one that traps itself in the perfect crystal, which gains 1.38 eV with its self-interaction avoided. So it may belong or pass to the host, and that charge may not be stable. HSE06 often makes so wide a gap too narrow, by a few tenths of an eV or, in the widest, by over 2 eV, so levels may lie further from one edge or both than is given, and one just inside the true gap may be missed. The edges' error also passes into the formation energies of charged states, and of those with a shallow or localised carrier.", "The chemical potentials rest on energies at 0 K in r²SCAN, by our DFT code, of the elements, the host and any competing phases, each relaxed within its symmetry and searched for lower magnetic states in small cells. Those phases were picked from lists of known and predicted crystals by earlier calculations and learned potentials' estimates, so one may have been missed. Unmeasured cells that seem to be only the host with a little of the guest weren't counted.", "The formation energy depends only on the difference between the two chemical potentials, and other pairs may give the same."], "on HSE06": ["Our DFT code then relaxed the perfect cell and eleven of the defect's structures in HSE06, on the same lattice. The perfect cell's atoms moved by up to 0.01 Å, which gained 0.07 eV, and the defect's structures were given the same moves beforehand. The valence-band top and the gap of 5.78 eV are HSE06's by our DFT code for the crystal's own cell, whose atoms were relaxed likewise, but on a k-mesh and with its symmetry kept. That widened the gap by 0.01 eV.", "The study in r²SCAN has these doubts. A form at a charge of −5, which couldn't be counted, may leave −3 unstable, so the energy and levels at −3 aren't settled. The hybrid started only from what was supplied, and from that study's structures and what those became in the other hybrid, so a level beside a charge of −3 isn't settled here either.", "At each structure's end our DFT code searched for a lower electronic state, with the net spin free. The atoms were held in that search, so it can miss a state that is lower only once they have moved. For the states that count it found none more than 0.03 eV lower.", "At a charge of −3 the defect was also relaxed from the structure and spin that it has in DD-RSH-CAM, which gave no clearly lower state that it holds tightly. At a charge of −4 the defect was also relaxed from the structure and spin that it has in DD-RSH-CAM, which gave no clearly lower state that it holds tightly. Last, this hybrid relaxed the defect straight from each supplied structure. At −2 that gave no clearly lower state that is counted.", "With r²SCAN, VASP also relaxed the states that are stable or nearly so in a larger supercell, of 168 atoms whose images lie 13.9 Å apart, and corrected them likewise. That changed their energies by +0.02 eV at +1, 0.00 eV at 0, +0.19 eV at −1, +0.13 eV at −2 and +0.13 eV at −3. HSE06 wasn't run in that cell, and its energies at those charges are given the same changes. A still larger cell might move a level by up to as much again, either way. Any other charge takes the change of the nearest one that was repeated. But the hybrid's state takes +0.32 eV at −2 instead, which is r²SCAN's change for another of its structures or spins.", "As the Fermi level rises through the gap, the defect's charge seems to go from +1 to 0, then −1, then −2, then −3. (+1/0) lies 3.22 eV above the valence-band top and 2.56 eV below the conduction-band bottom. (0/−1) lies 4.24 eV above the valence-band top and 1.54 eV below the conduction-band bottom. (−1/−2) lies 4.61 eV above the valence-band top and 1.17 eV below the conduction-band bottom. (−2/−3) isn't settled, and came out 5.74 eV above the valence-band top and 0.05 eV below the conduction-band bottom.", "Counting from the valence-band top, the study from r²SCAN's energies, in HSE06's gap of 5.77 eV on r²SCAN's structure, has (+1/0) at 3.27 eV; (0/−1) at 4.21 eV; (−1/−2) at 4.70 eV; (−2/−3) at 5.68 eV. Not all of that study's levels are settled.", "At a charge of +1, it has 4 N at 1.91 Å, where Si had 4 N at 1.69 to 1.73 Å. At a charge of 0, with one unpaired electron and 70% of the atoms' spin on one Ta, it has 4 N at 1.97 Å, where Si had 4 N at 1.69 to 1.73 Å, and lies 0.3 Å off the site, and one N atom has moved 0.8 Å away from the defect's site. At a charge of −1, it has 4 N at 1.79 to 1.97 Å, where Si had 4 N at 1.69 to 1.73 Å, and lies 0.3 Å off the site, and 2 C atoms have moved 0.9 to 1.1 Å off their sites. At a charge of −2, with one unpaired electron and 75% of the atoms' spin on one Ta, it has 4 N at 1.85 to 2.07 Å, where Si had 4 N at 1.69 to 1.73 Å, and lies 0.4 Å off the site, and one C atom has moved 1.3 Å off its site. At a charge of −3, it has 4 N at 1.98 to 2.03 Å, where Si had 4 N at 1.69 to 1.73 Å, and one C atom has moved 1.2 Å away from the defect's site.", "The defect's own relaxation in HSE06 gained 0.03 eV at +1, 0.04 eV at 0, 0.02 eV at −1, 0.19 eV at −2, 0.03 eV at −3 and 0.02 eV at −4.", "At a charge of 0 the defect can capture a hole from the valence-band top, which frees 3.22 eV. The atoms then move, by 3.8 amu^½ Å in mass-weighted distance, and give 0.91 eV to phonons, so the emission peaks at 2.31 eV. Of that relaxation, 0.27 eV is the correction for the cell's size, mostly for the ions' polarisation beyond it. The motion and its forces are only those within the cell. By the forces that set off that motion, the phonons' mean energy is 102 meV. That makes the band 0.72 eV wide at half its height in the cold, and 0.73 eV at 300 K. The two states' parabolas cross 1.5 eV up, which is the classical barrier to capture without light. Any error in HSE06's gap passes into these energies. Stiff modes rule the phonons' mean energy, and far softer ones the atoms' motion, so that Huang–Rhys factor can't be trusted. This isn't the light of a transition within Ta's own d or f shells, which wasn't calculated. This hybrid's light, as it's calculated here, wasn't checked against measurement.", "Where Ta has a partly filled d or f shell, its levels are less sure, since its starting structures and spins come mostly from semilocal functionals, and a hybrid too can misplace such a shell. That near the conduction-band bottom, and at so high a charge, (−2/−3) may not lie in the gap at all, given the error of the correction for the cell's size. The study stops at a charge of −4, though the defect may have room for more electrons. So a level may be missing where the Fermi level is high. Runs beyond it were made, but some didn't settle or moved atoms too far out for this cell.", "In the study in r²SCAN, the last electron at a charge of −2 is bound hardly more deeply, if at all, than one that traps itself in the perfect crystal, which gains 1.38 eV with its self-interaction avoided. So it may belong or pass to the host, and that charge may not be stable. HSE06 often makes so wide a gap too narrow, by a few tenths of an eV or, in the widest, by over 2 eV, so levels may lie further from one edge or both than is given, and one just inside the true gap may be missed."], "on DD-RSH-CAM": ["Our DFT code then relaxed the perfect cell and nine of the defect's structures in DD-RSH-CAM, on the same lattice. The perfect cell's atoms moved by up to 0.05 Å, which gained 0.36 eV, and the defect's structures were given the same moves beforehand. The valence-band top and the gap of 7.46 eV are DD-RSH-CAM's by our DFT code for the crystal's own cell, whose atoms were relaxed likewise, but on a k-mesh and with its symmetry kept. That widened the gap by 0.04 eV. DD-RSH-CAM's share of exact exchange falls from 100% at short range to 30% at long range, which is the inverse of the crystal's electronic permittivity, and is half way between at 0.4 Å.", "The study in r²SCAN has these doubts. A form at a charge of −5, which couldn't be counted, may leave −3 unstable, so the energy and levels at −3 aren't settled. The hybrid started only from what was supplied, and from that study's structures, so a level beside a charge of −3 isn't settled here either.", "At each structure's end our DFT code searched for a lower electronic state, with the net spin free. The atoms were held in that search, so it can miss a state that is lower only once they have moved. For the states that count it found none more than 0.03 eV lower.", "Last, this hybrid relaxed the defect straight from each supplied structure. At −2 that gave no clearly lower state that is counted.", "With r²SCAN, VASP also relaxed the states that are stable or nearly so in a larger supercell, of 168 atoms whose images lie 13.9 Å apart, and corrected them likewise. That changed their energies by +0.02 eV at +1, 0.00 eV at 0, +0.19 eV at −1, +0.13 eV at −2 and +0.13 eV at −3. DD-RSH-CAM wasn't run in that cell, and its energies at those charges are given the same changes. A still larger cell might move a level by up to as much again, either way. Any other charge takes the change of the nearest one that was repeated. But the hybrid's state takes +0.32 eV at −2 instead, which is r²SCAN's change for another of its structures or spins.", "As the Fermi level rises through the gap, the defect's charge seems to go from +1 to 0, then −2, then −3, then −4. (+1/0) lies 4.04 eV above the valence-band top and 3.42 eV below the conduction-band bottom. (0/−2) lies 5.51 eV above the valence-band top and 1.95 eV below the conduction-band bottom. It takes more than one electron at once, but there the charge −1 lies 0.08 eV higher, so near that a negative U isn't shown. (−2/−3) isn't settled, and came out 6.85 eV above the valence-band top and 0.61 eV below the conduction-band bottom. (−3/−4) isn't settled, and came out 7.33 eV above the valence-band top and 0.13 eV below the conduction-band bottom.", "Counting from the valence-band top, the study from r²SCAN's energies, in HSE06's gap of 5.8 eV, has (+1/0) at 3.27 eV; (0/−1) at 4.21 eV; (−1/−2) at 4.70 eV; (−2/−3) at 5.68 eV. That puts (+1/0) 2.51 eV, (0/−1) 1.56 eV, (−1/−2) 1.08 eV and (−2/−3) 0.09 eV below HSE06's conduction-band bottom. Not all of that study's levels are settled.", "At a charge of +1, it has 4 N at 1.90 Å, where Si had 4 N at 1.69 to 1.73 Å. At a charge of 0, with one unpaired electron and 74% of the atoms' spin on one Ta, it has 4 N at 1.96 to 1.99 Å, where Si had 4 N at 1.69 to 1.73 Å, and one N atom has moved 0.7 Å away from the defect's site. At a charge of −2, with one unpaired electron and 77% of the atoms' spin on one Ta, it has 4 N at 1.84 to 2.06 Å, where Si had 4 N at 1.69 to 1.73 Å, and lies 0.4 Å off the site, and one C atom has moved 1.3 Å off its site. At a charge of −3, with two unpaired electrons and 73% of the atoms' spin on one Ta, it has 4 N at 2.02 to 2.11 Å, where Si had 4 N at 1.69 to 1.73 Å, and lies 0.4 Å off the site, and 2 C atoms have moved 1.0 Å off their sites. At a charge of −4, with three unpaired electrons and 63% of the atoms' spin on one Ta and two C, it has 4 N at 1.84 to 2.13 Å, where Si had 4 N at 1.69 to 1.73 Å, and lies 0.6 Å off the site, and one C atom has moved 1.3 Å off its site.", "The defect's own relaxation in DD-RSH-CAM gained 0.09 eV at +1, 0.18 eV at 0, 0.11 eV at −1, 0.42 eV at −2, 0.14 eV at −3 and 0.23 eV at −4.", "At a charge of 0 the defect can capture a hole from the valence-band top, which frees 4.04 eV. The atoms then move, by 2.8 amu^½ Å in mass-weighted distance, and give 0.98 eV to phonons, so the emission peaks at 3.06 eV. Of that relaxation, 0.29 eV is the correction for the cell's size, mostly for the ions' polarisation beyond it. The motion and its forces are only those within the cell. By the forces that set off that motion, the phonons' mean energy is 111 meV. That makes the band 0.78 eV wide at half its height in the cold, and 0.79 eV at 300 K. The two states' parabolas cross 2.4 eV up, which is the classical barrier to capture without light. Any error in DD-RSH-CAM's gap passes into these energies. Stiff modes rule the phonons' mean energy, and far softer ones the atoms' motion, so that Huang–Rhys factor can't be trusted. This isn't the light of a transition within Ta's own d or f shells, which wasn't calculated. This hybrid's light, as it's calculated here, wasn't checked against measurement.", "Where Ta has a partly filled d or f shell, its levels are less sure, since its starting structures and spins come mostly from semilocal functionals, and a hybrid too can misplace such a shell. That near the conduction-band bottom, and at so high a charge, (−3/−4) may not lie in the gap at all, given the error of the correction for the cell's size. The study stops at a charge of −4, though the defect may have room for more electrons. So a level may be missing where the Fermi level is high. Runs beyond it were made, but some didn't settle or moved atoms too far out for this cell.", "In the study in r²SCAN, the last electron at a charge of −2 is bound hardly more deeply, if at all, than one that traps itself in the perfect crystal, which gains 1.38 eV with its self-interaction avoided. So it may belong or pass to the host, and that charge may not be stable."]}, "run_times": ["HSE06 single point, with a search for lower states, in our DFT code, 2 runs (84 atoms): 100 to 262 s each on 8 vCPUs (AMD EPYC).", "HSE06 relaxation, with a search for lower states, in our DFT code, 13 runs (84 atoms): 236 to 2,159 s each on 8 vCPUs (AMD EPYC, Intel Xeon).", "HSE06 band edges of the host in our DFT code (14 atoms): 15 s on 16 vCPUs (AMD EPYC).", "HSE06 relaxation of the host's own cell in our DFT code (14 atoms): 46 s on 8 vCPUs (Intel Xeon).", "HSE06 band edges of the host in our DFT code (14 atoms): 40 s on 8 vCPUs (AMD EPYC).", "DD-RSH-CAM single point, with a search for lower states, in our DFT code, 2 runs (84 atoms): 283 to 341 s each on 8 vCPUs (AMD EPYC, Intel Xeon).", "DD-RSH-CAM relaxation, with a search for lower states, in our DFT code, 11 runs (84 atoms): 471 to 5,059 s each on 8 vCPUs (AMD EPYC, Intel Xeon).", "DD-RSH-CAM band edges of the host in our DFT code (14 atoms): 22 s on 16 vCPUs (AMD EPYC).", "DD-RSH-CAM relaxation of the host's own cell in our DFT code (14 atoms): 86 s on 8 vCPUs (AMD EPYC).", "DD-RSH-CAM band edges of the host in our DFT code (14 atoms): 120 s on 8 vCPUs (Intel Xeon).", "HSE06 single point of a reference in our DFT code, 2 runs (1 to 2 atoms): 13 to 34 s each on 8 vCPUs (AMD EPYC).", "r²SCAN single point, with a search for lower states, in our DFT code, 6 runs (84 atoms): 35 to 231 s each on 8 vCPUs (AMD EPYC, Intel Xeon).", "r²SCAN single point of a reference in our DFT code, 2 runs (1 to 2 atoms): 3 to 5 s each on 8 vCPUs (AMD EPYC).", "G₀W₀ of the host in our DFT code (14 atoms): 20 s on 16 vCPUs (Intel Xeon).", "G₀W₀ of a doped supercell in our DFT code, 3 runs (84 atoms): 55 s each on 16 vCPUs (AMD EPYC)."]}